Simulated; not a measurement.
{"formula": "K2TeBr6", "space_group": "P4/mnc", "property": "spin–orbit splittings at the band edges", "method": {"name": "r²SCAN with spin–orbit coupling", "program": "dft", "known_error": "In our tests on 11 semiconductors with no atom heavier than tellurium, r²SCAN's split-off energies were typically 5% under the measured ones (in Carrier and Wei, arXiv:cond-mat/0403409), while its gaps are usually too narrow, and its spin splittings have had only one test against measurement (Sakano et al., arXiv:1205.3005)."}, "notes": ["The bands, and so the gap, were made self-consistent with spin–orbit coupling, with no atom moved.", "The crystal has an inversion, which with time reversal keeps every level twofold, so no band's spins are split.", "Coordinates of k are in the reciprocal axes of the conventional cell.", "The remaining notes are on the crystal's structure and ground state.", "A real form can lie above another if it is made at high pressure or temperature. DFT can also misrank two forms, as r²SCAN puts rutile above anatase, and hcp Co above bcc.", "The gap of a halide in r²SCAN+rVV10 is typically 25 to 35% too narrow, by our tests.", "With spin–orbit coupling a gap in r²SCAN+rVV10 is usually too narrow, so it needn't be nearer the real one than the gap without."], "structure": {"cell": {"a": 7.317, "c": 11.037}, "sites": [["K", "4d", 0, 0.5, 0.25], ["Te", "2a", 0, 0, 0], ["Br", "4e", 0, 0, 0.2464], ["Br", "8h", 0.1979, 0.3129, 0]], "relaxed_in": "r²SCAN+rVV10", "starting_structure": "a calculated one from the Materials Project"}, "values": {"r²SCAN_gap_without_the_coupling_eV": 2.31, "r²SCAN_gap_with_the_coupling_eV": 2.14, "valence_top_at": "near k = (0.13, 0.13, 0)", "conduction_bottom_at": "R", "valence_spin_splitting_meV": 0, "valence_spin_splitting_coefficient_α_eV_Å": 0, "conduction_spin_splitting_meV": 0, "conduction_spin_splitting_coefficient_α_eV_Å": 0}, "measured": ["Measured on K2TeBr6 (P21/c): optical gap 2.17 eV (optical)."], "ground_state": {"method": "r²SCAN+rVV10", "program": "dft", "energy_above_hull_meV_per_atom": 8, "magnetic_order": "none"}, "notes_on_the_results": {"notes": ["Without the coupling, neither edge is a threefold level that lies clear of the other bands, so no split-off energy is given.", "The remaining notes are on the crystal's structure and ground state.", "The crystal lies 8 meV per atom above another structure of this formula, a measured one (COD 2107057) in space group P2_1/c."]}, "run_times": {"this_property": ["r²SCAN single point, 2 runs (18 atoms): 12 s (16 k-points) and 21 s (64 k-points) on 4 vCPUs (AMD EPYC).", "r²SCAN single point with band energies, 2 runs (18 atoms, 16 k-points): 11 s (bands at 29 k-points) and 18 s (bands at 27 k-points) on 16 vCPUs (AMD EPYC).", "r²SCAN+SOC single point with band energies (18 atoms, 16 k-points, with a search for the band edges over many further k-points): 18 s on 16 vCPUs (AMD EPYC).", "Together these used 15 vCPU-minutes."]}}